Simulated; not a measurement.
{"formula": "La3AgSnS7", "space_group": "P6_3", "property": "electronic permittivity and Born charges", "method": {"name": "HSE06 perturbation theory, with the ions held, on the structure from r²SCAN", "program": "dft", "known_error": "In our tests of HSE06 on 19 crystals without moments, the electronic permittivity was typically 2% from the measured one, and at worst 35% too low."}, "notes": ["Those differ slightly, which adds to the error of any difference between the runs, and can by itself fail a check.", "The indices and the reflectance, at normal incidence, hold well below the gap and above the vibrations, and the polarisability is by Clausius and Mossotti's relation. A single permittivity is a mean over directions, and the single index and the reflectance follow from the mean electronic permittivity. The principal indices are listed lowest first, and the birefringence is their spread.", "Tensors have x along a and y in the plane of a and b, and a Born tensor is that of the atom at its site's listed position, with a row for each direction of the field. An element's sites are numbered in the structure's order.", "The structure's stability wasn't tested in HSE06.", "The values leave out spin–orbit coupling.", "The remaining notes are on the crystal's structure and ground state.", "r²SCAN puts Cu's and Ag's filled d levels too high, so such a compound's gap is typically 0.6 to 1.1 eV too narrow, and can close."], "caution": "Some of these results are doubtful; see the notes after them.", "structure": {"cell": {"a": 10.486, "c": 6.049}, "sites": [["Ag", "2a", 0, 0, 0], ["La", "6c", 0.1311, 0.359, 0.0654], ["Sn", "2b", "1/3", "2/3", 0.6435], ["S", "2b", "1/3", "2/3", 0.2541], ["S", "6c", 0.0953, 0.5788, 0.8108], ["S", "6c", 0.1003, 0.2664, 0.5392]], "relaxed_in": "r²SCAN", "starting_structure": "a calculated one from the Materials Project"}, "values": {"electronic_permittivity": 6.43, "refractive_index": 2.54, "principal_refractive_indices": [2.529, 2.539, 2.539], "birefringence": 0.01, "reflectance_below_the_gap": 0.189, "electronic_polarisability_Å3_per_formula_unit": 44.3, "electronic_permittivity_tensor": [[6.45, 0, 0], [0, 6.45, 0], [0, 0, 6.39]], "born_charges_e": [{"site": "Ag", "mean": 0.55, "tensor": [[0.55, -0.02, 0], [0.02, 0.55, 0], [0, 0, 0.53]]}, {"site": "La", "mean": 4.19, "tensor": [[3.71, -0.11, -0.37], [0, 4.89, -0.56], [-0.22, -0.03, 3.98]]}, {"site": "Sn", "mean": 3.26, "tensor": [[3.13, 0.14, 0], [-0.14, 3.13, 0], [0, 0, 3.51]]}, {"site": "S1", "mean": -2.21, "tensor": [[-2.05, -0.06, 0], [0.06, -2.05, 0], [0, 0, -2.51]]}, {"site": "S2", "mean": -2.25, "tensor": [[-2.57, 0.19, -0.22], [0.28, -2.35, 0.18], [-0.37, 0.13, -1.83]]}, {"site": "S3", "mean": -2.47, "tensor": [[-2.92, -0.09, -0.1], [-0.24, -1.85, 0.17], [-0.01, 0.13, -2.66]]}]}, "ground_state": {"method": "r²SCAN", "program": "dft", "energy_above_hull_meV_per_atom": 0, "magnetic_order": "none"}, "notes_on_the_results": {"notes": ["The field's k-mesh was a little too coarse. So HSE06's response is corrected by two thirds of the change that r²SCAN shows from that mesh to a converged one, since HSE06's electronic permittivity changed by about that share in our tests. Uncorrected, the mean electronic permittivity is 6.35."]}, "run_times": {"this_property": ["HSE06 single point (24 atoms, 12 k-points): 44 s on 16 vCPUs (AMD EPYC).", "HSE06 DFPT permittivity and Born charges with their ground state (24 atoms, 12 k-points): 15 min on 32 vCPUs (AMD EPYC).", "r²SCAN DFPT permittivity and Born charges with their ground state (24 atoms, 12 k-points): 1.8 min on 16 vCPUs (AMD EPYC).", "r²SCAN DFPT permittivity and Born charges with their ground state (24 atoms, 45 k-points, further k-points of its own for the field's response): 80 s on 16 vCPUs (AMD EPYC).", "Together these used 9.2 vCPU-hours."]}}